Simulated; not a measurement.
{"formula": "Cs2Hg3I8", "space_group": "Cm", "property": "an insulator's quasiparticle gap, as photoemission measures it", "method": {"name": "G₀W₀, starting from the crystal as relaxed in r²SCAN+rVV10", "program": "dft", "settings": {"start": "r²SCAN"}, "as_run": ["G₀W₀ from r²SCAN, by the DFT code, on the structure that r²SCAN+rVV10 relaxed in the DFT code, with the screening's full dependence on frequency and without spin–orbit coupling or phonons."], "by_quantity": ["band gap, least direct gap: G₀W₀ from r²SCAN"], "in_general": "One step of many-body perturbation theory corrects a starting functional's band edges for screened exchange and correlation. Excitons, phonons and spin–orbit coupling, which usually lower absorption edges, are left out. Started from r²SCAN it averaged 0.1 eV above 24 simple solids' measured gaps, and started from HSE06 0.3, scattering by 0.2. From r²SCAN, shallow filled d levels left gaps too narrow, by 1.4 eV in CuCl and 0.5 in ZnO, probably partly because our basis is incomplete. The DFT code calculates the quasiparticle levels. Our own scripts extrapolate them in plane waves and k-points, interpolate the corrections onto the crystal's denser bands, and for heavy atoms may estimate spin–orbit coupling from its effect in r²SCAN."}, "notes": ["G₀W₀ from r²SCAN, by the DFT code, on the structure that r²SCAN+rVV10 relaxed in the DFT code, with the screening's full dependence on frequency and without spin–orbit coupling or phonons."], "values": {"band_gap_by_G₀W₀_from_r²SCAN_in_eV": 3.3, "least_direct_gap_by_G₀W₀_from_r²SCAN_in_eV": 3.3, "excess_of_the_least_direct_gap_over_the_band_gap_by_G₀W₀_from_r²SCAN_in_eV": 0}, "structure": {"cell": {"a": 7.37, "b": 21.858, "c": 7.665, "beta": 110.16}, "sites": [["Cs", "4b", 0, 0.1309, 0], ["Hg", "2a", 0.2257, 0, 0.5516], ["Hg", "4b", 0.3784, 0.1942, 0.6405], ["I", "2a", 0.3204, 0, 0.9272], ["I", "2a", 0.8759, 0, 0.2753], ["I", "4b", 0.0101, 0.3067, 1.0202], ["I", "4b", 0.4606, 0.3086, 0.4961], ["I", "4b", 0.4777, 0.0943, 0.4646]], "relaxed_in": "r²SCAN+rVV10", "starting_structure": "a calculated one from the Materials Project"}, "notes_on_the_results": {"notes": ["Band gap by G₀W₀: 3.30 eV, direct, at Γ.", "In r²SCAN without rVV10, G₀W₀'s two edge states lie 2.06 eV apart. With bare exact exchange in place of r²SCAN's exchange and correlation they would lie 8.1 eV apart, so screening takes back 4.8 eV. The quasiparticles' weights Z are 0.77 at the top and 0.80 at the bottom.", "Convergence: 12 k-points, with the screening and the empty bands cut off at 100 eV, give an unconverged 3.32 eV. Extrapolating the mesh, from 6 and 12 points, changes that by 0.00 eV. Extrapolating the basis, by runs with harder PAW files and cutoffs of up to 260 eV on a coarser mesh, and by a remainder that is fitted to higher cutoffs in small cells, changes it by −0.02 eV. The numerical error is about ±0.05 eV, mostly from the basis.", "Spin–orbit coupling narrows r²SCAN's gap by 0.27 eV, and with its effect on each edge G₀W₀ would give about 3.04 eV."], "on_the_method": {"caveats": ["The numerical error is about ±0.05 eV, mostly from the basis."], "uncertainty_of_the_calculation": {"band gap": "0.05 eV"}}}, "run_times": {"this_calculation": ["G₀W₀@r²SCAN quasiparticle energies with their ground state, 2 runs (13 atoms): 41 s (1 k-point, 2,896 bands, 165 eV screening cutoff) and 50 s (6 k-points, 1,423 bands, 100 eV screening cutoff) on 16 vCPUs (AMD EPYC).", "G₀W₀@r²SCAN quasiparticle energies with their ground state, 2 runs (13 atoms): 88 s (12 k-points, 1,423 bands, 100 eV screening cutoff) and 1.8 min (1 k-point, 5,625 bands, 260 eV screening cutoff) on 60 vCPUs (AMD EPYC).", "G₀W₀@r²SCAN quasiparticle energies with their ground state, 2 runs (13 atoms, 1 k-point): 19 s (1,423 bands, 100 eV screening cutoff) and 68 s (1,523 bands, 105 eV screening cutoff) on 4 vCPUs (AMD EPYC).", "r²SCAN+rVV10 single point with band energies, 2 runs (13 atoms, 20 k-points): 15 s (bands at 1 k-point) and 18 s (bands at 4 k-points) on 4 vCPUs (AMD EPYC).", "r²SCAN single point (13 atoms, 20 k-points): 12 s on 4 vCPUs (AMD EPYC).", "r²SCAN single point (13 atoms, 75 k-points): 31 s on 16 vCPUs (Intel Xeon).", "r²SCAN single point with band energies (13 atoms, 20 k-points, bands at 53 k-points): 18 s on 16 vCPUs (AMD EPYC).", "r²SCAN single point with band energies, 2 runs (13 atoms, 20 k-points): 16 s (bands at 1 k-point) and 22 s (bands at 5 k-points) on 4 vCPUs (AMD EPYC).", "r²SCAN+SOC single point with band energies (13 atoms, 20 k-points, with a search for the band edges over many further k-points): 43 s on 16 vCPUs (AMD EPYC).", "Together these used 4.3 vCPU-hours."]}}